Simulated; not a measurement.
{"formula": "CaY3Fe", "space_group": "Pm-3m", "property": "orbital make-up of the electronic states", "method": {"name": "r²SCAN, with Löwdin's projections of the states", "program": "our DFT code", "known_error": "In our tests on 61 crystals, our DFT code and VASP agreed within 0.05 eV on a centre and 1 point on a share nine times in ten, but another choice of orbitals often changes a share by 10 to 60% of itself, and typically moves a centre by 0.1 eV, or by 0.3 for an early metal's d and 0.7 for a metal's p."}, "notes": ["Our DFT code projects the states on free atoms' orbitals, made orthogonal by Löwdin's method, and our own script averages over energy, so counts and shares are approximate.", "A shell's centre is the mean energy of the middle 80% of its filled states, over all its element's atoms, and its marks are the means around their 10% and 90% points. Its count includes its share of the bonds, so a formally empty shell has one too.", "Energies are from the Fermi level, and states are counted down to −12 eV, or −17 for Y 4d. A shell may have gaps between its marks, so its centre is a mean and needn't be a level. Weight in a distant band can pull a mark far out, and the centre too.", "Densities of states are of both spins, and are converged to about 5%, except beside narrow peaks and in dips. Those at the Fermi level are averaged over about 0.1 eV, so beside a steep edge they take in its tail.", "The rest of the states lies in shells that aren't named, such as most elements' outer s, or in no orbital, as between the atoms. Most metals' empty p shells aren't projected on, so their neighbours' counts and shares take in part of that weight.", "The empty d shell of Ca is projected on for the shares, and not for the counts.", "The d shells of Ca and Y are wide enough to take in part of the neighbours' states, so their weight in the filled states and at the Fermi level can be too high.", "The remaining notes are on the crystal's structure and ground state.", "r²SCAN puts the magnetic metals Cr, Fe and Co too low in energy beside many of their compounds, so one that has been made can seem unstable, most of all where that element is among its competing phases.", "r²SCAN can give a metal moments that are too large, or that the real one lacks, and can choose the wrong order."], "values": {"filled_shells": {"Y 4d": {"electrons_per_atom": 2.1, "centre_eV": -1.36, "lower_mark_eV": -2.4, "upper_mark_eV": -0.4}, "Fe 3d": {"electrons_per_atom": 7.0, "centre_eV": -1.69, "lower_mark_eV": -2.4, "upper_mark_eV": -0.6}}, "states_at_the_fermi_level_per_eV_per_atom": 0.79, "mean_states_per_eV_per_atom_in_ranges_from_the_fermi_level": {"−1.5 to 0 eV": 1.12, "−0.3 to 0 eV": 0.47, "0 to 0.3 eV": 1.11, "0 to 1.5 eV": 1.28}, "shares_at_the_fermi_level_percent": {"Y 4d": 64, "Ca 3d": 12, "Fe 3d": 7, "the rest": 17}, "states_at_the_fermi_level_per_eV_per_atom_of_its_element": {"Ca 3d": 0.48, "Y 4d": 0.84, "Fe 3d": 0.27}}, "structure": {"cell": {"a": 5.403}, "sites": [["Ca", "1a", 0, 0, 0], ["Y", "3c", 0, 0.5, 0.5], ["Fe", "1b", 0.5, 0.5, 0.5]], "relaxed_in": "r²SCAN", "starting_structure": "a calculated one from the Alexandria database"}, "ground_state": {"method": "r²SCAN", "program": "our DFT code", "energy_above_hull_meV_per_atom": 169, "magnetic_order": "ferrimagnetic"}, "notes_on_the_results": {"notes": ["Within 1.5 eV of the Fermi level the density of states, per eV and atom and averaged over about 0.1 eV, is highest (1.79) at −1.25 eV. It stays above half of that from −2.58 to −0.43 eV, which reaches beyond those 1.5 eV. Within 1.5 eV of the Fermi level it is lowest (0.37) at −0.25 eV."]}, "run_times": {"this_property": ["Our DFT code, r²SCAN single point with density of states, 2 runs (5 atoms, 7×7×7 k-mesh, 12×12×12 k-mesh for the density of states, spin-polarised): 40 to 42 s each on 4 vCPUs (Intel Xeon).", "Of these, the runs added for the analysis of the shells (methods run: r²SCAN) used 2.8 vCPU-minutes.", "Of these, the runs added for the analysis of the Fermi level (methods run: r²SCAN) used 2.7 vCPU-minutes.", "A calculation may also rest on runs that weren't added for it."]}}